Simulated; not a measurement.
{"formula": "BaPtP", "space_group": "P2_13", "property": "surface energy and work function", "of": {"face": "(1 0 0)", "termination": "P, with BaPt at 0.39 Å beneath it as cut"}, "method": {"name": "r²SCAN on a slab", "program": "dft", "known_error": "In our r²SCAN tests, work functions were 0.2 eV too low on average and up to 0.7 (37 faces of 16 crystals), and five elements' mean surface energies within 21% of measurement; compounds' are untested."}, "notes": ["The surface stress is rough: in our test on one face of a metal, it went from 0.8 to 1.9 N/m with the mesh and the thickness.", "The cut breaks 9.3 Ba–P (3.29 Å) and 4.6 Pt–P (2.37 Å) bonds per nm², for the two new faces together.", "The slab is bare and stoichiometric. A learned potential (PET-OMat) chose its cut and starting positions, from which r²SCAN relaxed it. A reconstruction may have been missed, and no other thickness was tried.", "The values leave out spin–orbit coupling."], "caution": "The crystal's structure or ground state is in some doubt; see the notes after the results.", "values": {"surface_energy_J_per_m2": 0.77, "work_function_eV": 2.98, "tensile_surface_stress_averaged_over_directions_N_per_m": 0.6, "outer_atoms_move_out_from_slab_middle_A": {"P": -0.05}}, "structure": {"cell": {"a": 6.57}, "sites": [["Ba", "4a", 0.1117, 0.1117, 0.1117], ["Pt", "4a", 0.4002, 0.4002, 0.4002], ["P", "4a", 0.8344, 0.8344, 0.8344]], "relaxed_in": "r²SCAN", "starting_structure": "a calculated one from the Materials Project", "slab": {"atoms": 24, "thickness_A": 13.1, "surface_cell": {"a": 6.57, "b": 6.57, "gamma": 90.0}}}, "ground_state": {"method": "r²SCAN", "program": "dft", "energy_above_hull_meV_per_atom": 0, "magnetic_order": "none"}, "notes_on_the_results": {"notes": ["Another cut of this face gives 0.81 J/m².", "The remaining notes are on the crystal's structure and ground state.", "Learned potentials relaxed some other structures of this formula and put them higher, and DFT didn't calculate them, so one may still be lower."]}, "run_times": {"this_property": ["The learned potential PET-OMat, first guess at the structure, which DFT may not use (12 atoms): 7 s on 4 vCPUs (Intel Xeon).", "The learned potential PET-OMat, screening and relaxations of candidate slabs, 3 runs (at most 112 atoms): from 34 s (1 face) to 2.8 min (9 faces) on 16 vCPUs, summing to 4.5 min.", "r²SCAN relaxation in a fixed cell, 5 runs (cell with vacuum): from 28 s (36 atoms, 16 k-points, 6 steps) to 3.4 min (72 atoms, 12 k-points, 5 steps) on 16 vCPUs (AMD EPYC), summing to 7.2 min.", "r²SCAN single point, 8 runs: from 33 s (36 atoms, 36 k-points, cell with vacuum) to 4.4 min (72 atoms, 24 k-points, cell with vacuum) on 16 vCPUs (AMD EPYC), summing to 11 min.", "r²SCAN single point (12 atoms, 648 k-points): 93 s on 4 vCPUs (AMD EPYC).", "Together these used 6.3 vCPU-hours.", "These runs were for 5 cuts of its faces together."]}}